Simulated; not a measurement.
{"formula": "LiLuP2S6", "space_group": "C2/c", "property": "electric field gradients and quadrupole couplings", "method": {"name": "r²SCAN+rVV10", "program": "dft", "known_error": "In our tests on 74 crystals, 83 quadrupole couplings of various elements lay typically 10% from the measured ones, and within 25% four times in five, though small ones can be far off."}, "notes": ["The gradients are for atoms at rest. Vzz is the tensor's principal value of largest size. A coupling is the size of eQVzz/h, for the isotope's tabulated quadrupole moment Q (Stone, IAEA, INDC(NDS)-0833, 2021). A site's number counts its element's sites in the structure's order.", "Spin–orbit coupling is left out, which can move the gradients at and beside Lu. In our tests it moved some heavy elements' by next to nothing, and Bi's in Bi₂Se₃ by over half.", "The remaining notes are on the crystal's structure and ground state.", "The gap in r²SCAN+rVV10 is typically 20 to 30% too narrow, by our tests."], "caution": "Some of these results are doubtful; see the notes after them.", "values": {"sites": {"Li": {"Vzz_1e21_V_per_m2": 0.006, "asymmetry": 0.7, "Vzz_axis": "at 76° to its shortest bond (to S)", "isotope": "7Li", "quadrupole_coupling_size_MHz": 0.0059, "highest_NQR_line_MHz": 0.0032}, "Lu": {"Vzz_1e21_V_per_m2": 7.35, "asymmetry": 0.6, "isotope": "175Lu", "quadrupole_coupling_size_MHz": 620, "highest_NQR_line_MHz": 128}, "P": {"Vzz_1e21_V_per_m2": -0.47, "asymmetry": 0.84}, "S1": {"Vzz_1e21_V_per_m2": 18.1, "asymmetry": 0.17, "isotope": "33S", "quadrupole_coupling_size_MHz": 30.4, "highest_NQR_line_MHz": 15.3}, "S2": {"Vzz_1e21_V_per_m2": 18.1, "asymmetry": 0.22, "isotope": "33S", "quadrupole_coupling_size_MHz": 30.4, "highest_NQR_line_MHz": 15.3}, "S3": {"Vzz_1e21_V_per_m2": 18.1, "asymmetry": 0.1, "isotope": "33S", "quadrupole_coupling_size_MHz": 30.4, "highest_NQR_line_MHz": 15.2}}}, "structure": {"cell": {"a": 7.022, "b": 10.938, "c": 11.721, "beta": 94.63}, "sites": [["Li", "4e", 0, 0.1431, 0.25], ["Lu", "4e", 0, 0.505, 0.25], ["P", "8f", 0.1459, 0.1733, 0.7191], ["S", "8f", 0.1621, 0.3268, 0.6231], ["S", "8f", 0.1683, 0.0202, 0.6232], ["S", "8f", 0.1711, 0.3265, 0.1372]], "relaxed_in": "r²SCAN+rVV10", "starting_structure": "a guess, made by putting other elements into another crystal's structure, and relaxing or resizing it with learned potentials"}, "ground_state": {"method": "r²SCAN+rVV10", "program": "dft", "energy_above_hull_meV_per_atom": 0, "magnetic_order": "none"}, "notes_on_the_results": {"notes": ["Where the asymmetry is near 1, Vzz's sign and axis say little."]}, "run_times": {"this_property": ["r²SCAN+rVV10 single point with electric field gradients (20 atoms, 108 k-points): 13 s on 16 vCPUs (AMD EPYC)."]}}